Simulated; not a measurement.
{"formula": "In2UCl4F2", "space_group": "C2/m", "property": "effective masses", "method": {"name": "r²SCAN+rVV10 without spin–orbit coupling or phonons, as the bare bands' conductivity masses, averaged over each edge's carriers at 300 K", "program": "The DFT code and BoltzTraP2 26.3.1"}, "notes": ["A carrier's mass is the harmonic mean over directions.", "The distance to the next band is the least at one k-point, among the states within 0.1 eV of the edge.", "A density-of-states mass is that of one band with both spins which would hold as many carriers.", "The moments are held in their order, which a real crystal may have lost at 300 K. Another order, even of nearly the same energy, can halve or double a heavy mass.", "Values are capped at 50 mₑ. A heavier mass is only rough, and the interpolation's noise can make it far too light.", "In reality an actinide's 5f bands are much changed by spin–orbit coupling and by correlation, which are left out, so the figures for any edge that is made of them are only a rough guide.", "Coordinates of k are in the reciprocal axes of the conventional cell.", "The remaining notes are on the crystal's structure and ground state.", "A partly filled 5f shell has several states in r²SCAN, and a calculation can end in one that is up to 0.1 eV per atom above the lowest, with another gap and another ranking of the magnetic orders. In our tests against measurement, r²SCAN bound uranium's fluorides and chlorides too strongly, by 0.06 to 0.24 eV per atom, and most at its highest valences.", "The ground state's moments on uranium are the spins alone, without the orbital moments that spin–orbit coupling brings. The real moments on uranium, and their order, may be quite different, or they may vanish.", "r²SCAN puts the filled 5f levels of uranium too high and the empty ones too low, so the real gap may be much wider than r²SCAN's, as it was by 1.5 to 2 eV in our tests of three dioxides.", "With spin–orbit coupling a gap in r²SCAN+rVV10 is usually too narrow, so it needn't be nearer the real one than the gap without.", "r²SCAN+rVV10 can choose the wrong magnetic order, or give one to a crystal that really has none."], "caution": "Some of these results are doubtful; see the notes after them.", "structure": {"cell": {"a": 11.096, "b": 7.485, "c": 5.529, "beta": 98.57}, "sites": [["In", "4i", 0.3273, 0, 0.6662], ["U", "2a", 0, 0, 0], ["Cl", "8j", 0.1145, 0.2526, 0.7784], ["F", "4i", 0.1426, 0, 0.2926]], "relaxed_in": "r²SCAN+rVV10", "starting_structure": "a calculated one from the Alexandria database"}, "values": {"electron_mass_mₑ": 29, "electron_masses_by_direction_mₑ": {"at 19° from a": 20, "along b": 29, "at 19° from the normal to the ab plane": 48}, "electron_density_of_states_mass_mₑ": 13, "effective_density_of_conduction_states_at_300_K_per_cm3": 1.2e+21, "conduction_bottom_at": "zone-boundary point k = (1, 0, 0)", "distance_to_the_next_conduction_band_of_its_spin_eV": 0.0, "distance_to_the_conduction_bottom_of_the_other_spin_eV": 0.56, "hole_mass_mₑ": 29, "hole_masses_by_direction_mₑ": {"at 28° from c": 23, "along b": 25, "at 8° from [101]": "over 50"}, "hole_density_of_states_mass_mₑ": 8.2, "effective_density_of_valence_states_at_300_K_per_cm3": 5.9e+20, "valence_top_at": "zone-boundary point k = (0, 0, 0.5)", "distance_to_the_next_valence_band_of_its_spin_eV": 0.1, "distance_to_the_valence_top_of_the_other_spin_eV": 0.92}, "ground_state": {"method": "r²SCAN+rVV10", "program": "dft", "energy_above_hull_meV_per_atom": 71, "magnetic_order": "ferromagnetic", "kind_of_order_is_decided_in_this_method": false}, "notes_on_the_results": {"notes": ["Holes, whose edge lies at the zone-boundary point k = (0, 0, 0.5): 23.1 mₑ at 28° from c, 24.9 along b and 50 at 8° from [101], with a harmonic mean of 29.0. Their density-of-states mass, that of one band with both spins which would hold as many carriers as all their valleys do, is 8.21 mₑ. At the edge's own wavevector, the next band of its spin lies 0.14 eV lower. Among the states within 0.1 eV of the edge, that vertical distance falls to about 0.10 eV. The other spin's edge lies about 0.92 eV lower.", "HSE06 puts the valence top at zone-boundary point k = (1, 0, 0), so the holes' masses may differ from these.", "The gap of these bands, 1.31 eV, is well under HSE06's, 3.42, so their edges may be other states than the real ones, or have other shapes.", "The remaining notes are on the crystal's structure and ground state.", "The crystal's relaxation moved far from the starting structure.", "The magnetic order is undecided, since the lowest states are too close to rank with confidence."], "on_the_method": {"known_error": "We have no test on magnets or on crystals of molecules or on bands as narrow as its electrons' and holes', whose masses depend strongly on the functional, and whose real carriers often hop as small polarons."}}, "run_times": {"this_property": ["r²SCAN+rVV10 single point with band energies, 4 runs (9 atoms, 192 k-points, spin-polarised): from 42 s (bands at 67 k-points) to 66 s (bands at 161 k-points) on 16 vCPUs (Intel Xeon), summing to 3.9 min.", "BoltzTraP2, band interpolation and Boltzmann transport (9 atoms, 6 bands, 188 irreducible k-points): 5 s on 4 vCPUs (AMD EPYC).", "Together these used 63 vCPU-minutes."]}}